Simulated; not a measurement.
{"formula": "CuAu3Al2", "space_group": "C2/m", "property": "electric field gradients and quadrupole couplings", "method": {"name": "r²SCAN", "program": "dft", "known_error": "These runs use's own PAW data, which differ from the ground state's."}, "notes": ["The gradients are for atoms at rest. Vzz is the tensor's principal value of largest size. A coupling is the size of eQVzz/h, for the isotope's tabulated quadrupole moment Q (Stone, IAEA, INDC(NDS)-0833, 2021). A site's number counts its element's sites in the structure's order.", "Spin–orbit coupling is left out, which can move the gradients at and beside Au. In our tests it moved some heavy elements' by next to nothing, and Bi's in Bi₂Se₃ by over half."], "caution": "Some of these results are doubtful; see the notes after them.", "values": {"sites": {"Cu": {"Vzz_1e21_V_per_m2": -2.6, "asymmetry": 0.41, "isotope": "63Cu", "quadrupole_coupling_size_MHz": 13.8, "highest_NQR_line_MHz": 7.12}, "Au1": {"Vzz_1e21_V_per_m2": -17.4, "asymmetry": 0.04, "Vzz_axis": "along its bonds to Al and Cu", "isotope": "197Au", "quadrupole_coupling_size_MHz": 230, "highest_NQR_line_MHz": 115}, "Au2": {"Vzz_1e21_V_per_m2": -8.79, "asymmetry": 0.5, "Vzz_axis": "towards a neighbouring Al", "isotope": "197Au", "quadrupole_coupling_size_MHz": 116, "highest_NQR_line_MHz": 60.5}, "Au3": {"Vzz_1e21_V_per_m2": -13.4, "asymmetry": 0.44, "Vzz_axis": "towards a neighbouring Al", "isotope": "197Au", "quadrupole_coupling_size_MHz": 177, "highest_NQR_line_MHz": 91.1}, "Al1": {"Vzz_1e21_V_per_m2": -1.92, "asymmetry": 0.29, "isotope": "27Al", "quadrupole_coupling_size_MHz": 6.8, "highest_NQR_line_MHz": 2.01}, "Al2": {"Vzz_1e21_V_per_m2": -1.59, "asymmetry": 0.21, "isotope": "27Al", "quadrupole_coupling_size_MHz": 5.63, "highest_NQR_line_MHz": 1.67}}}, "structure": {"cell": {"a": 11.956, "b": 4.807, "c": 7.27, "beta": 114.16}, "sites": [["Cu", "4i", 0.12, 0, 0.1201], ["Au", "4i", 0.04, 0, 0.7231], ["Au", "4i", 0.3062, 0, 0.9408], ["Au", "4i", 0.3569, 0, 0.3852], ["Al", "4i", 0.1914, 0, 0.5294], ["Al", "4i", 0.4663, 0, 0.7858]], "relaxed_in": "r²SCAN", "starting_structure": "a calculated one from the Alexandria database"}, "ground_state": {"method": "r²SCAN", "program": "dft", "energy_above_hull_meV_per_atom": 43, "magnetic_order": "none"}, "notes_on_the_results": {"notes": ["At Au2, a coarser mesh of k-points changes the gradient by 6%.", "By Löwdin's projections in the DFT code, Au1's d orbitals hold 9.65 electrons, and dxy + dx²−y² − (dxz + dyz)/2 − dz² is +0.02, with z along the axis of Vzz; Au2's d orbitals hold 9.68 electrons, and dxy + dx²−y² − (dxz + dyz)/2 − dz² is +0.04, with z along the axis of Vzz; Au3's d orbitals hold 9.62 electrons, and dxy + dx²−y² − (dxz + dyz)/2 − dz² is +0.04, with z along the axis of Vzz. These counts move charge from anions to cations, so they compare only between sites with like neighbours, and to about 0.03 electron. A positive imbalance makes Vzz more positive, but uneven p orbitals, which aren't counted, often outweigh it.", "The gradient at Au1, Au2 and Au3 is less sure than the known error says. Those of linear gold(I) were 11 to 38% too small, and those of square-planar gold(III) up to 1.9 mm/s off, most of all where the measured one is near zero.", "At Cu, Al1 and Al2, a coarser mesh of k-points may change the gradient by up to a quarter, or by 0.04 × 10²¹ V/m² where it is small."]}, "run_times": {"this_property": ["r²SCAN single point with electric field gradients (12 atoms, 1,215 k-points): 26 s on 16 vCPUs (Intel Xeon).", "r²SCAN single point with electric field gradients on a coarser k-mesh as a check (12 atoms, 480 k-points): 80 s on 4 vCPUs (Intel Xeon).", "r²SCAN single point (12 atoms, 525 k-points): 23 s on 16 vCPUs (AMD EPYC).", "Together these used 18 vCPU-minutes."]}}